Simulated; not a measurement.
{"formula": "Ag2ZnIn2S5", "space_group": "Cm", "property": "relaxed structure and formation energy", "method": {"name": "r²SCAN", "program": "dft", "known_error": "On compounds other than oxides and halides in our tests, it missed measured formation enthalpies by 0.06 eV per atom and volumes by 1.6% on average. Its competing phases and elements may have used any of our builds. Put on one zero, their energies agreed within 0.13 meV per atom in nine of ten, but about one magnetic run in fifty ended in another state."}, "notes": ["A learned potential took the relaxation's first steps, and DFT finished it. No distortion of lower symmetry was looked for, except any that an order of spins or orbitals brings, so the crystal may be unstable against one.", "The hull is built from a list of measured and predicted phases of these elements, in the same method. Most of those were relaxed by a learned potential and then loosely by DFT, which in a few left the potential's cell as it was.", "In our tests the cohesive energies of 22 transition metals missed by 0.4 eV per atom on average, and a compound carries its elements' errors in proportion.", "A label such as Ag1 counts that element's sites, in the structure's order.", "Our list of phases has no other structure of this formula, so none was compared.", "r²SCAN puts Cu's and Ag's filled d levels too high, so such a compound's gap is typically 0.6 to 1.1 eV too narrow, and can close."], "caution": "Some of these results are doubtful; see the notes after them.", "values": {"formation_energy_eV_per_atom": -0.637, "energy_above_hull_meV_per_atom": 21, "cohesive_energy_eV_per_atom": 3.31, "band_gap_eV": 0.61, "gap_is_direct": true, "least_direct_gap_eV": 0.61, "density_g_per_cm3": 4.75, "volume_Å3_per_atom": 23.47, "magnetic_order": "none", "dimensions_of_bonding": 3, "is_polar": true, "nearest_neighbours_Å": {"Zn–S": 2.28, "In–S": 2.45, "Ag–S": 2.52}, "neighbours": {"Ag1 and Ag2": "4 S at 2.52 to 2.56 Å [AgS₄ tetrahedron, angles 102 to 115°]", "Zn": "4 S (1 at 2.28, 2 at 2.37 and 1 at 2.41 Å) [ZnS₄ tetrahedron, angles 106 to 115°]", "In1 and In2": "4 S at 2.45 to 2.51 Å [InS₄ tetrahedron, angles 105 to 112°]", "S1 and S4": "2 In at 2.45 to 2.50 Å and 2 Ag at 2.52 to 2.56 Å", "S2": "1 Zn at 2.41 Å, 2 In at 2.51 Å and 1 Ag at 2.55 Å", "S3": "1 Zn at 2.28 Å, 1 In at 2.45 Å and 2 Ag at 2.55 Å", "S5": "2 Zn at 2.37 Å, 1 In at 2.47 Å and 1 Ag at 2.56 Å"}, "shortest_distances_of_other_pairs_Å": {"Ag–In": 3.85, "Zn–In": 3.86, "Ag–Zn": 3.96, "Ag–Ag": 3.98, "Zn–Zn": 3.98, "In–In": 3.98}, "lowest_mixture_of_other_formulas": [{"formula": "AgInS2", "space_group": "I-42d", "share_of_atoms": 0.8, "formation_energy_eV_per_atom": -0.576, "structure_is_from": "the Materials Project"}, {"formula": "ZnS", "space_group": "F-43m", "share_of_atoms": 0.2, "formation_energy_eV_per_atom": -0.982, "structure_is_from": "the Materials Project"}], "energy_above_that_mixture_meV_per_atom": 21}, "structure": {"cell": {"a": 20.972, "b": 3.984, "c": 5.849, "beta": 106.12}, "sites": [["Ag", "2a", 0, 0, 0], ["Ag", "2a", 0.2118, 0, 0.206], ["Zn", "2a", 0.4117, 0, 0.4127], ["In", "2a", 0.6032, 0, 0.6118], ["In", "2a", 0.8092, 0, 0.8003], ["S", "2a", 0.1066, 0, 0.8678], ["S", "2a", 0.3167, 0, 0.067], ["S", "2a", 0.5033, 0, 0.2746], ["S", "2a", 0.7061, 0, 0.4747], ["S", "2a", 0.903, 0, 0.6209]], "relaxed_in": "r²SCAN", "before_relaxation": {"source": "a calculated one, made by putting other elements into a structure from the Materials Project or the Crystallography Open Database and relaxing it with the learned potential PET-OMat", "space_group": "Cm", "cell": {"a": 21.161, "b": 4.027, "c": 5.883, "beta": 105.95}, "sites": [["Ag", "2a", 0, 0, 0], ["Ag", "2a", 0.21, 0, 0.2], ["Zn", "2a", 0.4112, 0, 0.4092], ["In", "2a", 0.6029, 0, 0.6061], ["In", "2a", 0.8084, 0, 0.7969], ["S", "2a", 0.1055, 0, 0.8627], ["S", "2a", 0.3153, 0, 0.0648], ["S", "2a", 0.5027, 0, 0.2683], ["S", "2a", 0.7059, 0, 0.4673], ["S", "2a", 0.9032, 0, 0.6207]]}}, "notes_on_the_results": {"notes": ["With a gap as narrow as this crystal's, r²SCAN can put the wrong valley lowest, as it does in Ge.", "Through its 4 S, Ag1 shares corners with 3 Ag (Ag–S–Ag 103 to 114°), 4 Zn and 5 In. Through its 4 S, Ag2 shares corners with 3 Ag (Ag–S–Ag 102 to 114°), 1 Zn and 8 In. Through its 4 S, Zn shares corners with 5 Ag, 2 Zn (Zn–S–Zn 115°) and 5 In. Through its 4 S, In1 shares corners with 8 Ag, 1 Zn and 3 In (In–S–In 107 to 114°). Through its 4 S, In2 shares corners with 5 Ag, 4 Zn and 3 In (In–S–In 105 to 114°).", "The formation energy is relative to fcc Ag, hcp Zn, tetragonal In and orthorhombic S₈.", "No moments survive from a start with parallel spins.", "The band gap is direct, at Γ. The valence bands are as high at the zone-boundary point k = (1, 0, 0), to within 0.01 eV. Here k is in the reciprocal axes of the conventional cell."]}, "run_times": {"relaxation_and_ground_state": ["The learned potential PET-MAD, first guess at the structure, which DFT may not use (10 atoms): 20 s on 4 vCPUs (AMD EPYC).", "r²SCAN single point, 3 runs (10 atoms): from 14 s (160 k-points) to 23 s (200 k-points) on 4 vCPUs, summing to 58 s.", "r²SCAN relaxation (10 atoms, 80 k-points, 5 steps): 15 s on 4 vCPUs (AMD EPYC 9R45).", "r²SCAN single point with band energies, 2 runs (10 atoms, 96 k-points): 16 s (bands at 10 k-points) and 22 s (bands at 138 k-points) on 4 vCPUs (AMD EPYC).", "Together these used 8.7 vCPU-minutes."]}}